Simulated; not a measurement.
{"formula": "LiI", "space_group": "Fm-3m", "property": "relaxed structure and ground state", "method": {"name": "r²SCAN", "program": "dft", "spin_orbit_shift_from": {"band gap": "r²SCAN+SOC", "formation energy": "r²SCAN+SOC"}, "in_general": "The crystal is relaxed with density functional theory in a plane-wave PAW code, using r²SCAN, a meta-GGA functional, with spin. DFT starts from a learned potential's guess (PET-MAD or PET-OMat) where that lies near the starting structure, and from the starting structure too where the guess goes far. A few collinear magnetic orders are tried wherever a moment survives, and the relaxation keeps the starting symmetry unless such an order lowers it. All this is at 0 K, for perfectly ordered crystals, without zero-point energy, spin–orbit coupling, a Hubbard U or long-range dispersion forces."}, "values": {"volume_Å3_per_atom": 27.26, "density_g_per_cm3": 4.08, "formation_energy_eV_per_atom": -1.367, "cohesive_energy_eV_per_atom": 2.78, "band_gap_eV": 5.0, "least_direct_gap_eV": 5.13, "formation_energy_with_spin_orbit_eV_per_atom": -1.352, "band_gap_with_spin_orbit_eV": 4.66, "magnetic_order": "none"}, "structure": {"cell": {"a": 6.019}, "sites": [["Li", "4a", 0, 0, 0], ["I", "4b", 0.5, 0.5, 0.5]], "relaxed_in": "r²SCAN", "starting_structure": "a measured one from the Crystallography Open Database", "before_relaxation": {"space_group": "Fm-3m", "cell": {"a": 6}, "sites": [["Li", "4a", 0, 0, 0], ["I", "4b", 0.5, 0.5, 0.5]]}}, "measured": ["Measured at an unlisted temperature: a = 6.000 Å (Wyckoff, Crystal Structures, volume 1, 1963; COD 9008669). The relaxed volume is 0.9% larger."], "notes_on_the_results": {"notes": ["Relaxed LiI: space group Fm-3m, 2 atoms in the primitive cell, 27.26 Å³ per atom, 4.08 g/cm³", "Neighbours: Li has 6 I at 3.01 Å [LiI₆ octahedron]. I has 6 Li at 3.01 Å.", "Formation energy: −1.367 eV per atom, from bcc Li (space group Im-3m) and solid I₂ (space group Cmce).", "Magnetism: no moments survive from a start with parallel spins.", "Band gap (r²SCAN): 5.00 eV, indirect, from a point near k = (0.17, 0.17, 0) to X. The least direct gap is 5.13 eV, at Γ. Here k is in the reciprocal axes of the conventional cell.", "Band gap in r²SCAN, with spin–orbit coupling: 4.66 eV, against 5.00 eV without it. With it the least direct gap is 4.79 eV.", "In r²SCAN the coupling raises the formation energy by 0.015 eV per atom, to −1.352."]}, "run_times": {"this_calculation": ["r²SCAN single point, 3 runs (2 atoms): from 1 s (9×9×9 k-mesh) to 8 s (6×6×6 k-mesh, spin-polarised) on 4 vCPUs (Intel Xeon), summing to 10 s.", "r²SCAN relaxation (2 atoms, 6×6×6 k-mesh, 3 steps): 2 s on 4 vCPUs (Intel Xeon).", "r²SCAN single point with band energies, 2 runs (2 atoms, 6×6×6 k-mesh): 1 s (bands at 15 k-points) and 2 s (bands at 47 k-points) on 4 vCPUs (Intel Xeon).", "r²SCAN+SOC single point with band energies, 2 runs (2 atoms, 5×5×5 k-mesh): 4 s (bands at 7 k-points) and 6 s (with a search for the band edges over many further k-points) on 4 vCPUs (Intel Xeon).", "Together these used 1.7 vCPU-minutes."]}}